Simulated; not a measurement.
{"formula": "Ho2Ni2In", "space_group": "Cmmm", "property": "optical response and colour of a metal", "method": {"name": "r²SCAN", "program": "our DFT code", "known_error": "In our tests on 21 metals, its reflectance near 633 nm missed the measured one by 4 percentage points in the median, but by 19 to 28 in copper, TiN and AuAl₂, and in an earlier test by 38 in VN."}, "notes": ["The spectrum is that of independent particles, without local fields or spin–orbit coupling. The free electrons' damping isn't calculated, but taken as 0.1 eV. The transitions between bands are smeared by 0.1 eV, and their lifetimes, which would smooth peaks and dips, are left out.", "A reflectance is a flat surface's at normal incidence, and the colour is that of its mirror reflection in daylight. They and ε are means over polarisations. The film is free-standing and has that mean ε, and the sunlight is AM1.5G. The sphere is far smaller than the wavelength, and a value for a range is a mean over photon energy.", "The 4f electrons of Ho are held in the core, so every transition from or to them is missing.", "The lowest plasmon is taken as the first energy at which ε₁ rises through zero with an ε₂ under 2, or under 5 if that zero is sharp. The strongest peak of energy loss can lie far higher. Over 8 eV ε₁ often grazes zero, so the plasmon can be many eV wide, and another zero could have counted. Its energy hasn't been tested against measurement.", "The remaining notes are on the crystal's structure and ground state.", "Ho is calculated as trivalent, with its 4f electrons held in the core, so their moment and levels are left out. Its PAW file is pslibrary's, regenerated with an added f projector that was set by agreement with VASP."], "caution": "The crystal's structure or ground state is in some doubt; see the notes after the results.", "values": {"unscreened_plasma_energy_of_free_electrons_eV": 4.5, "least_unscreened_plasma_energy_over_polarisations_eV": 2.77, "polarisation_of_plasmon_and_onset": "along a", "lowest_plasmon_eV": 12.76, "interband_onset_eV": null, "reflectance_percent": {"450 nm": 49, "550 nm": 52, "633 nm": 59, "650 nm": 59}, "permittivity_at_633_nm": {"ε1": -6.3, "ε2": 16}, "interband_ε2": {"0.5 eV": 66, "0.75 eV": 46, "1 eV": 28, "1.25 eV": 23, "1.5 eV": 23, "2 eV": 15, "3 eV": 11, "5 eV": 7.0}, "plasmonic_quality_−ε1/ε2_at_633_nm": 0.39, "colour_CIELAB": {"L*": 78, "a*": 3, "b*": 4, "C*": 5}, "sunlight_absorbed_by_an_opaque_piece_percent": 40, "daylight_through_a_10_nm_film_percent": 31, "width_of_hyperbolic_range_eV": 0.0, "absorption_of_a_small_sphere_in_water_um2_per_um3": {"400 to 700 nm": 19, "700 to 1350 nm": 5.8}, "mean_interband_ε2_from_800_to_2500_nm": 35}, "structure": {"cell": {"a": 3.867, "b": 14.139, "c": 3.619}, "sites": [["Ho", "4i", 0, 0.1387, 0], ["Ni", "4j", 0, 0.3005, 0.5], ["In", "2c", 0.5, 0, 0.5]], "relaxed_in": "r²SCAN", "starting_structure": "a calculated one from the Materials Project"}, "ground_state": {"method": "r²SCAN", "program": "our DFT code", "energy_above_hull_meV_per_atom": 0, "magnetic_order_without_4f_moments": "none"}, "notes_on_the_results": {"notes": ["The free electrons' plasma energy is 4.50 eV (5.4 along a, 2.8 along b and 4.9 along c). The plasmon is given for light polarised along a, where the crystal conducts best. That polarisation's ε₁ first rises through zero at 2.28 eV, but with an ε₂ of 15 that is too damped to count as a plasmon. The lowest zero that is sharp, or has little loss, is the plasmon at 12.76 eV.", "For light polarised along a, the ε₂ of the transitions between bands is already over 1 at 0.3 eV, the lowest energy that is looked at, so no onset is given. A clear window, in which it stays under 1 just above the plasmon, is looked for only where the plasmon lies under 5 eV.", "At 633 nm, by axis, ε is −4.7 + 16i along a, −0.65 + 15i along b and −13 + 17i along c. Depending on the polarisation, it reflects 56% along a, 50% along b and 70% along c, a contrast of 19 points by the unrounded values.", "The absorption of a small sphere of it in water has no strong, clear peak between 0.5 and 5 eV, but rises to 77 μm² per μm³ by 5 eV. The sphere's plasmon needs ε₁ near −3.5 and a small ε₂.", "From 2.12 eV to 2.69 eV, ε₁ is negative for one polarisation and positive for another, and that is the widest of several such stretches. But to count as hyperbolic it has to be larger in size than ε₂ in both, and no such range is 0.05 eV wide. Within that stretch it comes nearest at 2.56 eV, where ε is −1.8 + 16i along a, 1.1 + 13i along b and −3.8 + 9.9i along c.", "The remaining notes are on the crystal's structure and ground state.", "Learned potentials relaxed some other structures of this formula and put them higher, and DFT didn't calculate them, so one may still be lower."]}, "run_times": {"this_property": ["Our DFT code, r²SCAN single point with independent-particle optics (5 atoms, 576 k-points, 50 empty bands): 22 min on 4 vCPUs (AMD EPYC)."]}}